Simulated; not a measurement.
{"formula": "CaPb2US6", "space_group": "P2_1/c", "property": "orbital make-up of the electronic states", "method": {"name": "r²SCAN+rVV10, with Löwdin's projections of the states", "program": "our DFT code", "known_error": "In our tests on 61 crystals, our DFT code and VASP agreed within 0.05 eV on a centre and 1 point on a share nine times in ten, but another choice of orbitals often changes a share by 10 to 60% of itself, and typically moves a centre by 0.1 eV, or by 0.3 for an early metal's d and 0.7 for a metal's p."}, "notes": ["Our DFT code projects the states on free atoms' orbitals, made orthogonal by Löwdin's method, and our own script averages over energy, so counts and shares are approximate.", "A shell's centre is the mean energy of the middle 80% of its filled states, over all its element's atoms, and its marks are the means around their 10% and 90% points. Its count includes its share of the bonds, so a formally empty shell has one too.", "Energies are from the valence-band top, and states are counted down to −12 eV, or −17 for Pb 6s, Pb 6p, U 6d and S 3p. A shell may have gaps between its marks, so its centre is a mean and needn't be a level. Weight in a distant band can pull a mark far out, and the centre too.", "In reality the 5f states of U are much changed by spin–orbit coupling and by correlation, which are left out, so their figures are only a rough guide.", "The shares of the highest filled and the lowest empty state are means over any states that are degenerate with them. Those within 0.3 eV can differ, since a flatter band nearby can outweigh that state.", "The rest of the states lies in shells that aren't named, such as most elements' outer s, or in no orbital, as between the atoms. Most metals' empty p shells aren't projected on, so their neighbours' counts and shares take in part of that weight.", "The empty d shell of Ca is projected on for the shares, and not for the counts.", "The d shells of Ca and U are wide enough to take in part of the neighbours' states, so their weight in the filled states can be too high.", "These states are calculated without spin–orbit coupling, which would split Pb 6p.", "The remaining notes are on the crystal's structure and ground state.", "Without spin–orbit coupling, the gap in r²SCAN+rVV10 of a compound of Pb, Bi or Po can be far wider than the real one, as it is in PbTe and Bi₂Te₃.", "With spin–orbit coupling a gap in r²SCAN+rVV10 is usually too narrow, so it needn't be nearer the real one than the gap without."], "structure": {"cell": {"a": 6.836, "b": 7.405, "c": 11.859, "beta": 122.83}, "sites": [["Ca", "2a", 0, 0, 0], ["Pb", "4e", 0.2117, 0.0722, 0.7336], ["U", "2d", 0.5, 0, 0.5], ["S", "4e", 0.1399, 0.1761, 0.4489], ["S", "4e", 0.2629, 0.7084, 0.4291], ["S", "4e", 0.3896, 0.0471, 0.2593]], "relaxed_in": "r²SCAN+rVV10", "starting_structure": "a calculated one from the Alexandria database"}, "values": {"filled_shells": {"Pb 6s": {"electrons_per_atom": 1.9, "centre_eV": -6.46, "lower_mark_eV": -8.9, "upper_mark_eV": -0.9}, "Pb 6p": {"electrons_per_atom": 1.4, "centre_eV": null, "lower_mark_eV": null, "upper_mark_eV": -1.3}, "U 6d": {"electrons_per_atom": 2.9, "centre_eV": null, "lower_mark_eV": null, "upper_mark_eV": -1.3}, "U 5f": {"electrons_per_atom": 2.8, "centre_eV": -1.26, "lower_mark_eV": -2.5, "upper_mark_eV": -0.5}, "S 3p": {"electrons_per_atom": 4.6, "centre_eV": -1.79, "lower_mark_eV": -3.4, "upper_mark_eV": -0.5}}, "shares_within_0.3_eV_of_the_valence_band_top_percent": {"S 3p": 77, "U 5f": 8, "Pb 6s": 8, "U 6d": 2, "Pb 6p": 1, "Ca 3d": 1, "the rest": 2}, "shares_within_0.3_eV_of_the_conduction_band_bottom_percent": {"U 5f": 95, "S 3p": 2, "Pb 6p": 2, "the rest": 1}, "shares_of_the_highest_filled_state_percent": {"S 3p": 80, "Pb 6s": 10, "U 5f": 4, "U 6d": 2, "Pb 6p": 1, "Ca 3d": 1, "the rest": 2}, "shares_of_the_lowest_empty_state_percent": {"U 5f": 98, "Pb 6p": 1}}, "ground_state": {"method": "r²SCAN+rVV10", "program": "our DFT code", "energy_above_hull_meV_per_atom": 69, "magnetic_order": "none"}, "notes_on_the_results": {"notes": ["Part of Pb 6p lies far down, among the s bands, which pull its lower mark down to −11.5 eV, and can pull its centre too, which comes out at −3.64 eV, so neither is given as a value.", "Part of U 6d lies far down, among the s bands, which pull its lower mark down to −11.9 eV, and can pull its centre too, which comes out at −4.65 eV, so neither is given as a value."]}, "run_times": {"this_property": ["Our DFT code, r²SCAN+rVV10 single point with density of states, 2 runs (20 atoms, 60 k-points, 384-point k-mesh for the density of states): 75 to 80 s each on 16 vCPUs (Intel Xeon).", "Of these, the runs added for the analysis of the shells (methods run: r²SCAN+rVV10) used 21 vCPU-minutes.", "Of these, the runs added for the analysis of the band edges (methods run: r²SCAN+rVV10) used 20 vCPU-minutes.", "A calculation may also rest on runs that weren't added for it."]}}